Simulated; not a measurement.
{"formula": "Li2BaNpF8", "space_group": "C2", "property": "refractive index and optical absorption", "method": {"name": "r²SCAN by independent particles, moved to HSE06's gap, without excitons, local fields, phonons or spin–orbit coupling", "program": "dft", "known_error": "We have no test on magnets, and in our tests on 54 other crystals with direct gaps over 1.2 eV, it missed the refractive index measured below the gap by 3% on average."}, "notes": ["Spin–orbit coupling, which is left out, splits a partly filled f shell, and may change the gap and this spectrum markedly.", "The onsets share the error of HSE06's gap. We have no test on such magnets, and in our tests on four magnetic dioxides of actinides HSE06 missed the measured gap by 0.3 eV on average.", "Coordinates of k are in the reciprocal axes of the conventional cell.", "The remaining notes are on the crystal's structure and ground state.", "A partly filled 5f shell has several states in r²SCAN, and a calculation can end in one that is up to 0.1 eV per atom above the lowest, with another gap and another ranking of the magnetic orders.", "The ground state's moments on neptunium are the spins alone, without the orbital moments that spin–orbit coupling brings. The real moments on neptunium, and their order, may be quite different, or they may vanish.", "r²SCAN puts the filled 5f levels of neptunium too high and the empty ones too low, so the real gap may be much wider than r²SCAN's, as it was by 1.5 to 2 eV in our tests of three dioxides.", "With spin–orbit coupling a gap in r²SCAN is usually too narrow, so it needn't be nearer the real one than the gap without.", "r²SCAN can choose the wrong magnetic order, or give one to a crystal that really has none."], "caution": "Some of these results are doubtful; see the notes after them.", "values": {"refractive_index_at_long_wavelengths": 1.51, "electronic_permittivity": 2.29, "refractive_index_at_589_nm": 1.52, "refractive_index_at_589_nm_by_polarisation": {"at 10° from c": 1.51, "nearly perpendicular to the bc plane": 1.52, "along b": 1.54}, "birefringence_at_long_wavelengths": 0.024, "birefringence_at_589_nm": 0.026, "abbe_number": 75, "onset_of_direct_absorption_at_1_per_μm_eV": 4.15, "onset_above_band_gap_eV": 0.11, "onset_of_direct_absorption_at_10_per_μm_eV": 7.0, "direct_absorption_at_589_nm_per_μm": 0, "efficiency_of_an_ideal_solar_cell_0.5_μm_thick_by_direct_absorption_percent": 0.0}, "structure": {"cell": {"a": 7.486, "b": 11.884, "c": 5.27, "beta": 134.04}, "sites": [["Li", "2a", 0, 0, 0], ["Li", "2b", 0, 0.2376, 0.5], ["Ba", "2a", 0, 0.4937, 0], ["Np", "2b", 0, 0.7469, 0.5], ["F", "4c", 0.1156, 0.9016, 0.8467], ["F", "4c", 0.1652, 0.305, 0.3828], ["F", "4c", 0.2215, 0.6786, 0.0511], ["F", "4c", 0.2278, 0.5861, 0.6049]], "relaxed_in": "r²SCAN", "starting_structure": "a calculated one from the Alexandria database"}, "ground_state": {"method": "r²SCAN", "program": "dft", "energy_above_hull_meV_per_atom": 22, "magnetic_order": "ferromagnetic", "kind_of_order_is_decided_in_this_method": false}, "notes_on_the_results": {"notes": ["Every transition is moved up by 2.33 eV, which makes the least direct gap 4.05 eV, as in HSE06. That is also its band gap, to within 0.02 eV.", "The transition across r²SCAN's least direct gap, at a point near k = (0.6, 0, −0.25), is forbidden or nearly so: its Kane energy 2|p|²/m is under 0.01 eV. No transition at that point up to 3.0 eV higher has a mean Kane energy of 1 eV.", "Some polarisation reaches 1 per μm at 4.12 eV, and each has done so by 4.31 eV. But they don't all reach it at once until 6.77 eV.", "Up to 11 eV, the mean ε₂, smoothed by 0.1 eV, has peaks of 1.1 at 8.9 eV and 0.64 at 9.8 eV.", "The shift exceeds the gap that it corrects, so the strength of the absorption near the edge is uncertain. Where that absorption is strong, the index is uncertain too, even at long wavelengths. In a magnet one shift for all transitions is crude, and those within an ion's own shell, which colour many such crystals, are missing. With Np, spin–orbit coupling could lower the edge by anything from almost nothing to about 1.2 eV, and no value from this spectrum is corrected for that. If p, d or f levels of Np form a band edge, spin–orbit coupling mixes them, which can brighten a weak or forbidden transition, though not one that parity forbids, and can shrink the spread between polarisations. r²SCAN misplaces the f levels of Np, so the transitions from or to them are unreliable.", "The remaining notes are on the crystal's structure and ground state.", "The magnetic order is undecided, since the lowest states are too close to rank with confidence."]}, "run_times": {"this_property": ["HSE06 single point with band energies, 2 runs (12 atoms, 45 k-points, bands at 7 k-points, spin-polarised): 3.3 to 4.0 min each on 16 vCPUs.", "PBEsol+U single point, 2 runs (12 atoms, 16 k-points, spin-polarised): 9 to 30 s each on 4 vCPUs (Intel Xeon).", "PBEsol+U search for the lowest filling of the orbitals (12 atoms, 16 k-points, spin-polarised, light settings): 60 s on 4 vCPUs (Intel Xeon).", "r²SCAN single point with independent-particle optics, 2 runs (12 atoms, 240 k-points, spin-polarised): 60 s (1 k-point for the optics, 35 empty bands) and 4.8 min (54 empty bands, k·p interpolation between the k-points) on 16 vCPUs (Intel Xeon).", "Together these used 3.6 vCPU-hours."]}}